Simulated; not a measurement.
{"formula": "Ca4Pd3Zn", "space_group": "I4/mcm", "property": "plasma frequency and Fermi velocity", "method": {"name": "r²SCAN", "program": "The DFT code and BoltzTraP2 26.3.1", "known_error": "In our tests on 28 metals, its plasma frequencies missed the measured ones by 13% in the median and were mostly too high, most of all in the magnets Fe and FeSn, at 1.7 and 2.6 times the measured."}, "notes": ["BoltzTraP2 interpolated the bands from 3272 irreducible k-points. The sums over the Fermi surface are at 300 K, without spin–orbit coupling. The plasma frequency is Drude's, unscreened. All electrons are taken to have one mean free path λ, which isn't calculated. Correlations that make electrons heavier are left out."], "values": {"plasma_frequency_eV": 2.83, "rms_fermi_velocity_1e5_m_per_s": 4.03, "resistivity_times_mean_free_path_1e-16_ohm_m2": 26.8, "lowest_plasma_frequency_eV": 2.79, "highest_plasma_frequency_eV": 2.91, "resistivity_times_mean_free_path_along_best_axis_1e-16_ohm_m2": 25.0, "resistivity_times_mean_free_path_along_worst_axis_1e-16_ohm_m2": 27.8}, "structure": {"cell": {"a": 11.243, "c": 5.654}, "sites": [["Ca", "16k", 0.0839, 0.2206, 0], ["Pd", "4a", 0, 0, 0.25], ["Pd", "8h", 0.1416, 0.6416, 0], ["Zn", "4b", 0, 0.5, 0.25]], "relaxed_in": "r²SCAN", "starting_structure": "a calculated one from the Alexandria database"}, "ground_state": {"method": "r²SCAN", "program": "dft", "energy_above_hull_meV_per_atom": 75, "magnetic_order": "none"}, "notes_on_the_results": {"notes": ["The plasma frequency is 2.79 eV in the ab plane and 2.91 along c, with a root mean square of 2.83. On their own k-mesh, these sums have 0.42 states per eV and atom at the Fermi level.", "The resistivity times λ is 27.8 × 10⁻¹⁶ Ω m² in the ab plane and 25.0 along c, with a harmonic mean of 26.8."]}, "run_times": {"this_property": ["r²SCAN single point with band energies, 15 runs (16 atoms, 160 k-points): from 23 s (bands at 36 k-points) to 78 s (bands at 818 k-points) on 16 vCPUs (Intel Xeon), summing to 13 min.", "BoltzTraP2, band interpolation and Boltzmann transport, 5 runs (16 atoms): from 3 s (8 bands, 36 irreducible k-points) to 10 s (7 bands, 1,170 irreducible k-points) on 4 vCPUs (AMD EPYC), summing to 23 s.", "BoltzTraP2, band interpolation and Boltzmann transport (16 atoms, 8 bands, 3,272 irreducible k-points): 71 s on 32 vCPUs (AMD EPYC).", "Together these used 4.2 vCPU-hours."]}}